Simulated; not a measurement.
{"material": "PtGe₂ on β-Ga₂O₃(001)", "family": "contacts to zinc oxide and gallium oxide", "design": {"semiconductor": "beta-Ga2O3", "face": "(001)", "contact": "PtGe2"}, "name": "PtGe₂ on β-Ga₂O₃(001)", "semiconductor": "beta-Ga2O3", "semiconductor_face": "(001)", "contact": "PtGe2", "contact_structure": "CaCl₂ type", "contact_space_group": "Pnnm", "spin": "none, so any magnetic order is left out", "terminating_element": null, "segregated_element": null, "method": "Periodic cells of alternating semiconductor and contact, each with two interfaces and its own orientation of the contact, which takes the strain. The learned potential PET-MAD chose each cell's endings and arrangement. The DFT code then relaxed all but the semiconductor's middle in r²SCAN (PAW, 480 eV). A barrier joins r²SCAN's Fermi level to the bulk's HSE06 band edges through the electrostatic potential in that middle. It and the interface energy are means of the cell's two interfaces. The interface energy is against the bulk semiconductor and the strained contact, whose strain energy is the learned potential's, at the chemical potentials given, which are in the middle of any range that is left free, and against the pure element for any added atoms. That with no reservoir has each cell at the potentials that favour it least, of those that the two crystals allow. A relaxation has settled once its forces are under 0.12 eV/Å and the next step promises under 0.03 eV, or once they are under 0.35 eV/Å and two steps have gained under 0.03 eV.", "check_against_measurements": {"summary": "This method failed its comparison with measurements on such contacts. Against published electron barriers of 28 contacts on ZnO and β-Ga₂O₃, it was 0.57 eV off (root mean square), and 0.28 eV too low on average. The difference between two contacts was 0.75 eV off, which is worse than the 0.25 eV of predicting none, as it makes barriers vary with the metal far more than measured ones do. Compounds and interface energies are unchecked. That comparison came before the search was made to favour stoichiometric faces, and a rerun of most of its cases was still worse than predicting none. The calculated gaps of ZnO and β-Ga₂O₃ are only 2.50 and 4.19 eV, against a measured 3.35 (as quoted in Allen's thesis, University of Canterbury, 2008) and 4.88 (as quoted by Mock et al., Physical Review B 96, 245205, 2017), so hole barriers are probably too low. So these values are this method's, and aren't known to be a real contact's.", "properties": {}}, "notes": ["every interface is clean and at 0 K; the search lets the outer 3 to 4 Å of each crystal mix, which for a reactive metal can take up most or all of the contact, as that may be only 11 Å thick", "the search is short and can miss the lowest arrangement, and the barriers have no image lowering or band bending", "the k-mesh is shifted to leave out the zone's centre, so states at a band's very edge aren't sampled; a negative barrier means that the Fermi level lies in the band, and its size is rough", "in choosing the cells, any more or less O than a stoichiometric face has was priced at whichever end of the semiconductor's range of chemical potentials favours it least"], "caution": "Some of these results are doubtful; see the notes after them.", "electron_barrier_eV": 1.12, "hole_barrier_eV": 3.06, "hse06_band_gap_eV": 4.19, "interface_energy_J_per_m2": 1.19, "interface_energy_with_no_reservoir_J_per_m2": 1.23, "values_are": "means over the cells", "cells_without_a_result": 0, "barrier_standard_error_eV": 0.14, "barrier_standard_error_is": "from the 0.27 eV by which such a contact's cells usually scatter", "chemical_potentials_against_the_elements_eV": {"Ga": -2.61, "O": -1.74, "Pt": -0.49, "Ge": -0.24}, "cells": [{"contact_face": "(100)", "contact_strains_percent": [2.4, -1.5], "area_angstrom2": 74.5, "formula": "Ga64Ge40O96Pt20", "electron_barrier_eV": 1.31, "hole_barrier_eV": 2.87, "interface_energy_J_per_m2": 1.07, "k_mesh": [4, 2, 1], "largest_force_eV_per_angstrom": 0.089, "relaxation_settled": true, "thickest_mixed_layer_angstrom": 0.0, "contact_atoms": 60, "contact_atoms_over_3.6_angstrom_from_the_semiconductors": 36, "structure_from_the_learned_potential": {"lattice_angstrom": [[-6.077, 0.0, 0.0], [0.0, -12.256, 0.0], [0.006, 1.687, 37.543]], "species": ["Ge", "Ge", "Ge", "Ge", "Ge", "Ge", "Ge", "Ge", "Pt", "Pt", "Pt", "Pt", "Ge", "Ge", "Ge", "Ge", "O", "O", "O", "O", "Ga", "Ga", "Ga", "Ga", "O", "O", "O", "O", "Ga", "Ga", "Ga", "Ga", "O", "O", "O", "O", "O", "O", "O", "O", "Ga", "Ga", "Ga", "Ga", "O", "O", "O", "O", "Ga", "Ga", "Ga", "Ga", "O", "O", "O", "O", "O", "O", "O", "O", "Ga", "Ga", "Ga", "Ga", "O", "O", "O", "O", "Ga", "Ga", "Ga", "Ga", "O", "O", "O", "O", "O", "O", "O", "O", "Ga", "Ga", "Ga", "Ga", "O", "O", "O", "O", "Ga", "Ga", "Ga", "Ga", "O", "O", "O", "O", "O", "O", "O", "O", "Ga", "Ga", "Ga", "Ga", "O", "O", "O", "O", "Ga", "Ga", "Ga", "Ga", "O", "O", "O", "O", "O", "O", "O", "O", "Ga", "Ga", "Ga", "Ga", "O", "O", "O", "O", "Ga", "Ga", "Ga", "Ga", "O", "O", "O", "O", "O", "O", "O", "O", "Ga", "Ga", "Ga", "Ga", "O", "O", "O", "O", "Ga", "Ga", "Ga", "Ga", "O", "O", "O", "O", "O", "O", "O", "O", "Ga", "Ga", "Ga", "Ga", "O", "O", "O", "O", "Ga", "Ga", "Ga", "Ga", "O", "O", "O", "O", "Ge", "Ge", "Ge", "Ge", "Pt", "Pt", "Pt", "Pt", "Ge", "Ge", "Ge", "Ge", "Ge", "Ge", "Ge", "Ge", "Pt", "Pt", "Pt", "Pt", "Ge", "Ge", "Ge", "Ge", "Ge", "Ge", "Ge", "Ge", "Pt", "Pt", "Pt", "Pt", "Ge", "Ge", "Ge", "Ge", "Ge", "Ge", "Ge", "Ge", "Pt", "Pt", "Pt", "Pt"], "cartesian_positions_angstrom": [[-1.314, -7.597, -15.077], [-4.773, -7.598, -15.077], [-1.526, -1.495, -14.936], [-4.562, -1.495, -14.936], [-3.042, -4.478, -13.919], [-0.004, -4.465, -13.896], [-1.746, -10.541, -13.653], [-4.375, -10.543, -13.651], [-0.005, -2.145, -12.903], [-3.042, -2.149, -12.901], [-1.52, -8.29, -12.689], [-4.564, -8.288, -12.688], [-3.039, -6.412, -12.313], [-6.078, -6.404, -12.288], [-1.518, -0.3, -12.258], [-4.564, -0.303, -12.255], [-3.04, -5.901, -10.602], [-6.078, -5.891, -10.585], [-1.52, -12.082, -10.551], [-4.559, -12.082, -10.549], [-3.039, -2.724, -10.352], [-0.001, -2.727, -10.35], [-1.519, -8.878, -10.24], [-4.557, -8.878, -10.239], [-4.558, -3.708, -9.908], [-1.522, -3.708, -9.908], [-3.038, -9.877, -9.816], [-6.077, -9.876, -9.812], [-4.556, -5.583, -9.416], [-1.524, -5.583, -9.416], [-0.002, -11.748, -9.375], [-3.04, -11.749, -9.374], [0.0, -1.439, -8.88], [-3.041, -1.438, -8.879], [-4.558, -7.541, -8.854], [-1.52, -7.541, -8.854], [-3.039, -5.482, -8.088], [-0.001, -5.484, -8.086], [-4.559, -11.632, -8.052], [-1.52, -11.631, -8.051], [-4.559, -1.321, -7.452], [-1.521, -1.321, -7.454], [-6.078, -7.417, -7.443], [-3.04, -7.42, -7.444], [-1.52, -3.209, -7.112], [-4.558, -3.209, -7.112], [-0.0, -9.313, -7.084], [-3.039, -9.314, -7.086], [-0.001, -4.166, -6.769], [-3.039, -4.164, -6.769], [-4.558, -10.285, -6.764], [-1.519, -10.284, -6.763], [-4.558, -7.051, -6.275], [-3.039, -0.958, -6.284], [-1.521, -7.05, -6.274], [-0.002, -0.958, -6.283], [-4.558, -10.786, -5.015], [-3.039, -4.656, -5.017], [-1.519, -10.786, -5.014], [-0.0, -4.656, -5.016], [-4.557, -7.505, -4.484], [-3.038, -1.377, -4.484], [-1.519, -7.505, -4.484], [0.0, -1.377, -4.484], [-4.557, -2.371, -4.196], [-3.038, -8.498, -4.196], [-1.519, -2.371, -4.196], [0.0, -8.498, -4.196], [-4.557, -4.28, -3.866], [-3.038, -10.408, -3.866], [-1.519, -4.28, -3.866], [0.0, -10.408, -3.866], [-4.557, -6.171, -3.178], [-3.038, -0.043, -3.178], [-1.519, -6.171, -3.178], [0.0, -0.043, -3.178], [-4.557, -10.242, -2.462], [-3.038, -4.115, -2.462], [-1.519, -10.242, -2.462], [0.0, -4.115, -2.462], [-4.557, -12.133, -1.775], [-3.038, -6.005, -1.775], [-1.519, -12.133, -1.775], [0.0, -6.005, -1.775], [-4.557, -1.787, -1.445], [-3.038, -7.915, -1.445], [-1.519, -1.787, -1.445], [0.0, -7.915, -1.445], [-4.557, -8.908, -1.156], [-3.038, -2.78, -1.156], [-1.519, -8.908, -1.156], [0.0, -2.78, -1.156], [-4.557, -5.652, -0.616], [-3.038, -11.78, -0.616], [-1.519, -5.652, -0.616], [0.0, -11.78, -0.616], [-4.557, -9.376, 0.616], [-3.038, -3.248, 0.616], [-1.519, -9.376, 0.616], [0.0, -3.248, 0.616], [-4.557, -6.119, 1.156], [-3.038, -12.247, 1.156], [-1.519, -6.119, 1.156], [0.0, -12.247, 1.156], [-4.557, -0.985, 1.445], [-3.038, -7.113, 1.445], [-1.519, -0.985, 1.445], [0.0, -7.113, 1.445], [-4.557, -2.894, 1.775], [-3.038, -9.022, 1.775], [-1.519, -2.894, 1.775], [0.0, -9.022, 1.775], [-4.557, -4.785, 2.462], [-3.038, -10.913, 2.462], [-1.519, -4.785, 2.462], [0.0, -10.913, 2.462], [-4.557, -8.857, 3.178], [-3.038, -2.729, 3.178], [-1.519, -8.857, 3.178], [0.0, -2.729, 3.178], [-4.557, -10.747, 3.866], [-3.038, -4.619, 3.866], [-1.519, -10.747, 3.866], [0.0, -4.619, 3.866], [-4.557, -0.401, 4.196], [-3.038, -6.529, 4.196], [-1.519, -0.401, 4.196], [0.0, -6.529, 4.196], [-4.557, -7.522, 4.484], [-3.038, -1.394, 4.484], [-1.519, -7.522, 4.484], [0.0, -1.394, 4.484], [-4.557, -4.239, 5.015], [-3.038, -10.37, 5.017], [-1.519, -4.24, 5.015], [0.0, -10.371, 5.017], [-4.557, -7.976, 6.275], [-3.038, -1.812, 6.284], [-1.519, -7.975, 6.276], [0.0, -1.813, 6.284], [-4.556, -4.743, 6.763], [-1.517, -4.742, 6.763], [-3.036, -10.864, 6.768], [-6.074, -10.863, 6.768], [0.002, -5.715, 7.082], [-3.036, -5.713, 7.084], [-4.556, -11.819, 7.113], [-1.517, -11.819, 7.113], [0.0, -7.611, 7.444], [-3.039, -7.608, 7.442], [-4.557, -1.451, 7.452], [-1.519, -1.451, 7.452], [-4.557, -3.396, 8.05], [-1.519, -3.395, 8.052], [-6.077, -9.545, 8.085], [-3.038, -9.545, 8.087], [-1.521, -7.487, 8.854], [-4.556, -7.487, 8.855], [-0.001, -1.332, 8.881], [-3.038, -1.334, 8.881], [0.0, -3.28, 9.376], [-3.039, -3.279, 9.376], [-4.554, -9.446, 9.415], [-1.522, -9.445, 9.416], [-0.0, -5.152, 9.813], [-3.038, -5.151, 9.816], [-1.52, -11.319, 9.911], [-4.555, -11.319, 9.912], [-4.557, -6.148, 10.235], [-1.52, -6.149, 10.236], [-6.076, -0.045, 10.347], [-3.037, -0.048, 10.349], [-4.558, -2.952, 10.553], [-1.518, -2.952, 10.553], [-6.076, -9.138, 10.586], [-3.038, -9.127, 10.602], [-4.561, -2.464, 12.255], [-1.512, -2.467, 12.256], [-6.073, -8.615, 12.285], [-3.034, -8.608, 12.31], [-4.556, -6.731, 12.683], [-1.513, -6.729, 12.685], [-3.037, -0.618, 12.897], [0.0, -0.62, 12.898], [-4.372, -4.477, 13.653], [-1.747, -4.477, 13.654], [-6.072, -10.553, 13.895], [-3.033, -10.542, 13.917], [-1.519, -1.269, 14.933], [-4.557, -1.267, 14.933], [-4.766, -7.422, 15.07], [-1.314, -7.42, 15.071], [-1.506, -9.76, 15.851], [-1.524, -3.567, 15.946], [-4.56, -9.759, 15.851], [-4.546, -3.566, 15.946], [-1.517, -12.002, 16.906], [-1.522, -5.839, 16.922], [-4.55, -12.001, 16.906], [-4.541, -5.838, 16.922], [-6.071, -8.968, 17.758], [-6.073, -2.823, 17.78], [-3.032, -8.942, 17.712], [-3.035, -2.842, 17.81], [0.002, -0.537, 18.771], [0.005, -6.665, 18.77], [-3.036, -0.537, 18.769], [-3.034, -6.665, 18.769], [0.004, -10.51, 19.766], [0.003, -4.366, 19.785], [-3.035, -10.492, 19.733], [-3.035, -4.392, 19.831], [-1.524, -7.495, 20.616], [-1.523, -1.332, 20.633], [-4.541, -7.496, 20.616], [-4.555, -1.333, 20.633], [-1.525, -9.765, 21.595], [-1.508, -3.571, 21.689], [-4.543, -9.765, 21.595], [-4.563, -3.571, 21.69]]}, "structure_relaxed_in_r2scan": {"lattice_angstrom": [[-6.077, 0.0, 0.0], [0.0, -12.256, 0.0], [0.005, 1.674, 37.625]], "species": ["Ge", "Ge", "Ge", "Ge", "Ge", "Ge", "Ge", "Ge", "Pt", "Pt", "Pt", "Pt", "Ge", "Ge", "Ge", "Ge", "O", "O", "O", "O", "Ga", "Ga", "Ga", "Ga", "O", "O", "O", "O", "Ga", "Ga", "Ga", "Ga", "O", "O", "O", "O", "O", "O", "O", "O", "Ga", "Ga", "Ga", "Ga", "O", "O", "O", "O", "Ga", "Ga", "Ga", "Ga", "O", "O", "O", "O", "O", "O", "O", "O", "Ga", "Ga", "Ga", "Ga", "O", "O", "O", "O", "Ga", "Ga", "Ga", "Ga", "O", "O", "O", "O", "O", "O", "O", "O", "Ga", "Ga", "Ga", "Ga", "O", "O", "O", "O", "Ga", "Ga", "Ga", "Ga", "O", "O", "O", "O", "O", "O", "O", "O", "Ga", "Ga", "Ga", "Ga", "O", "O", "O", "O", "Ga", "Ga", "Ga", "Ga", "O", "O", "O", "O", "O", "O", "O", "O", "Ga", "Ga", "Ga", "Ga", "O", "O", "O", "O", "Ga", "Ga", "Ga", "Ga", "O", "O", "O", "O", "O", "O", "O", "O", "Ga", "Ga", "Ga", "Ga", "O", "O", "O", "O", "Ga", "Ga", "Ga", "Ga", "O", "O", "O", "O", "O", "O", "O", "O", "Ga", "Ga", "Ga", "Ga", "O", "O", "O", "O", "Ga", "Ga", "Ga", "Ga", "O", "O", "O", "O", "Ge", "Ge", "Ge", "Ge", "Pt", "Pt", "Pt", "Pt", "Ge", "Ge", "Ge", "Ge", "Ge", "Ge", "Ge", "Ge", "Pt", "Pt", "Pt", "Pt", "Ge", "Ge", "Ge", "Ge", "Ge", "Ge", "Ge", "Ge", "Pt", "Pt", "Pt", "Pt", "Ge", "Ge", "Ge", "Ge", "Ge", "Ge", "Ge", "Ge", "Pt", "Pt", "Pt", "Pt"], "cartesian_positions_angstrom": [[-1.412, -7.626, -15.082], [-4.67, -7.626, -15.082], [-1.526, -1.486, -14.943], [-4.556, -1.486, -14.943], [-3.041, -4.484, -13.901], [-0.002, -4.483, -13.89], [-1.666, -10.541, -13.711], [-4.419, -10.54, -13.711], [-0.002, -2.154, -12.888], [-3.04, -2.15, -12.89], [-1.525, -8.289, -12.681], [-4.556, -8.288, -12.681], [-3.04, -6.432, -12.295], [-6.079, -6.436, -12.285], [-1.516, -0.261, -12.272], [-4.564, -0.261, -12.272], [-3.04, -5.892, -10.596], [-6.078, -5.893, -10.59], [-1.52, -12.092, -10.552], [-4.559, -12.091, -10.552], [-3.04, -2.72, -10.344], [-0.001, -2.718, -10.337], [-1.521, -8.869, -10.244], [-4.558, -8.869, -10.244], [-4.559, -3.708, -9.911], [-1.52, -3.708, -9.911], [-3.04, -9.876, -9.827], [-6.078, -9.874, -9.826], [-4.558, -5.581, -9.418], [-1.521, -5.581, -9.418], [-0.001, -11.741, -9.38], [-3.039, -11.743, -9.381], [-0.002, -1.433, -8.865], [-3.039, -1.434, -8.866], [-4.558, -7.539, -8.843], [-1.521, -7.539, -8.843], [-3.039, -5.475, -8.085], [-0.001, -5.475, -8.084], [-4.558, -11.624, -8.054], [-1.52, -11.624, -8.054], [-4.558, -1.309, -7.452], [-1.52, -1.309, -7.452], [-6.077, -7.408, -7.445], [-3.039, -7.409, -7.445], [-1.52, -3.196, -7.102], [-4.558, -3.196, -7.102], [-0.001, -9.305, -7.08], [-3.039, -9.305, -7.081], [-0.0, -4.154, -6.771], [-3.039, -4.153, -6.772], [-4.558, -10.274, -6.768], [-1.52, -10.275, -6.768], [-4.558, -7.051, -6.269], [-3.039, -0.956, -6.277], [-1.52, -7.051, -6.269], [-0.0, -0.956, -6.276], [-4.558, -10.772, -5.014], [-3.038, -4.641, -5.015], [-1.519, -10.772, -5.014], [-0.0, -4.641, -5.015], [-4.557, -7.505, -4.484], [-3.038, -1.377, -4.484], [-1.519, -7.505, -4.484], [0.0, -1.377, -4.484], [-4.557, -2.371, -4.196], [-3.038, -8.498, -4.196], [-1.519, -2.371, -4.196], [0.0, -8.498, -4.196], [-4.557, -4.28, -3.866], [-3.038, -10.408, -3.866], [-1.519, -4.28, -3.866], [0.0, -10.408, -3.866], [-4.557, -6.171, -3.178], [-3.038, -0.043, -3.178], [-1.519, -6.171, -3.178], [0.0, -0.043, -3.178], [-4.557, -10.242, -2.462], [-3.038, -4.115, -2.462], [-1.519, -10.242, -2.462], [0.0, -4.115, -2.462], [-4.557, -12.133, -1.775], [-3.038, -6.005, -1.775], [-1.519, -12.133, -1.775], [0.0, -6.005, -1.775], [-4.557, -1.787, -1.445], [-3.038, -7.915, -1.445], [-1.519, -1.787, -1.445], [0.0, -7.915, -1.445], [-4.557, -8.908, -1.156], [-3.038, -2.78, -1.156], [-1.519, -8.908, -1.156], [0.0, -2.78, -1.156], [-4.557, -5.652, -0.616], [-3.038, -11.78, -0.616], [-1.519, -5.652, -0.616], [0.0, -11.78, -0.616], [-4.557, -9.376, 0.616], [-3.038, -3.248, 0.616], [-1.519, -9.376, 0.616], [0.0, -3.248, 0.616], [-4.557, -6.119, 1.156], [-3.038, -12.247, 1.156], [-1.519, -6.119, 1.156], [0.0, -12.247, 1.156], [-4.557, -0.985, 1.445], [-3.038, -7.113, 1.445], [-1.519, -0.985, 1.445], [0.0, -7.113, 1.445], [-4.557, -2.894, 1.775], [-3.038, -9.022, 1.775], [-1.519, -2.894, 1.775], [0.0, -9.022, 1.775], [-4.557, -4.785, 2.462], [-3.038, -10.913, 2.462], [-1.519, -4.785, 2.462], [0.0, -10.913, 2.462], [-4.557, -8.857, 3.178], [-3.038, -2.729, 3.178], [-1.519, -8.857, 3.178], [0.0, -2.729, 3.178], [-4.557, -10.747, 3.866], [-3.038, -4.619, 3.866], [-1.519, -10.747, 3.866], [0.0, -4.619, 3.866], [-4.557, -0.401, 4.196], [-3.038, -6.529, 4.196], [-1.519, -0.401, 4.196], [0.0, -6.529, 4.196], [-4.557, -7.522, 4.484], [-3.038, -1.394, 4.484], [-1.519, -7.522, 4.484], [0.0, -1.394, 4.484], [-4.557, -4.255, 5.012], [-3.038, -10.386, 5.015], [-1.519, -4.255, 5.012], [0.0, -10.386, 5.014], [-4.557, -7.976, 6.268], [-3.038, -1.816, 6.276], [-1.519, -7.976, 6.268], [0.0, -1.816, 6.276], [-4.557, -4.752, 6.766], [-1.519, -4.752, 6.766], [-3.038, -10.874, 6.771], [-6.076, -10.873, 6.77], [0.0, -5.723, 7.077], [-3.038, -5.722, 7.078], [-4.558, -11.831, 7.1], [-1.519, -11.831, 7.1], [0.0, -7.618, 7.443], [-3.038, -7.618, 7.443], [-4.557, -1.462, 7.45], [-1.519, -1.462, 7.45], [-4.557, -3.403, 8.051], [-1.519, -3.403, 8.052], [-6.076, -9.55, 8.081], [-3.038, -9.551, 8.082], [-1.52, -7.488, 8.84], [-4.557, -7.488, 8.84], [-0.0, -1.336, 8.861], [-3.038, -1.334, 8.862], [0.0, -3.284, 9.377], [-3.038, -3.281, 9.378], [-4.556, -9.445, 9.415], [-1.52, -9.446, 9.415], [0.0, -5.151, 9.822], [-3.038, -5.148, 9.823], [-1.519, -11.318, 9.906], [-4.557, -11.318, 9.906], [-4.557, -6.156, 10.239], [-1.52, -6.156, 10.239], [-6.076, -0.051, 10.334], [-3.038, -0.049, 10.34], [-4.558, -2.934, 10.549], [-1.518, -2.934, 10.548], [-6.076, -9.132, 10.584], [-3.038, -9.134, 10.591], [-4.562, -2.506, 12.268], [-1.513, -2.506, 12.268], [-6.077, -8.586, 12.279], [-3.038, -8.59, 12.29], [-4.554, -6.735, 12.675], [-1.523, -6.734, 12.675], [-3.037, -0.617, 12.883], [0.001, -0.613, 12.882], [-4.411, -4.483, 13.704], [-1.668, -4.482, 13.704], [-6.074, -10.539, 13.881], [-3.037, -10.538, 13.893], [-1.522, -1.28, 14.936], [-4.552, -1.28, 14.936], [-4.672, -7.395, 15.075], [-1.401, -7.394, 15.074], [-1.51, -9.766, 15.856], [-1.526, -3.568, 16.002], [-4.561, -9.766, 15.856], [-4.546, -3.568, 16.002], [-1.517, -12.018, 16.93], [-1.518, -5.843, 16.948], [-4.554, -12.018, 16.93], [-4.552, -5.843, 16.948], [-6.074, -9.004, 17.764], [-6.074, -2.859, 17.806], [-3.035, -8.987, 17.744], [-3.036, -2.864, 17.827], [0.003, -0.546, 18.808], [0.003, -6.673, 18.808], [-3.036, -0.545, 18.807], [-3.035, -6.673, 18.808], [0.003, -10.488, 19.81], [0.003, -4.343, 19.851], [-3.035, -10.482, 19.789], [-3.035, -4.359, 19.87], [-1.518, -7.504, 20.668], [-1.517, -1.33, 20.686], [-4.552, -7.504, 20.668], [-4.554, -1.329, 20.686], [-1.526, -9.78, 21.615], [-1.51, -3.582, 21.76], [-4.545, -9.779, 21.614], [-4.56, -3.582, 21.759]]}}, {"contact_face": "(001)", "contact_strains_percent": [5.5, -1.5], "area_angstrom2": 74.5, "formula": "Ga64Ge40O96Pt22", "electron_barrier_eV": 1.04, "hole_barrier_eV": 3.14, "interface_energy_J_per_m2": 0.98, "k_mesh": [4, 2, 1], "largest_force_eV_per_angstrom": 0.106, "relaxation_settled": true, "thickest_mixed_layer_angstrom": 0.0, "contact_atoms": 62, "contact_atoms_over_3.6_angstrom_from_the_semiconductors": 40, "structure_from_the_learned_potential": {"lattice_angstrom": [[-6.077, 0.0, 0.0], [0.0, -12.256, 0.0], [-1.508, -5.59, 37.928]], "species": ["Ge", "Ge", "Pt", "Pt", "Ge", "Ge", "Pt", "Ge", "Ge", "Pt", "Ge", "Ge", "Pt", "Pt", "Pt", "Ge", "Ge", "Ge", "Ge", "O", "O", "O", "O", "Ga", "Ga", "Ga", "Ga", "O", "O", "O", "O", "Ga", "Ga", "Ga", "Ga", "O", "O", "O", "O", "O", "O", "O", "O", "Ga", "Ga", "Ga", "Ga", "O", "O", "O", "O", "Ga", "Ga", "Ga", "Ga", "O", "O", "O", "O", "O", "O", "O", "O", "Ga", "Ga", "Ga", "Ga", "O", "O", "O", "O", "Ga", "Ga", "Ga", "Ga", "O", "O", "O", "O", "O", "O", "O", "O", "Ga", "Ga", "Ga", "Ga", "O", "O", "O", "O", "Ga", "Ga", "Ga", "Ga", "O", "O", "O", "O", "O", "O", "O", "O", "Ga", "Ga", "Ga", "Ga", "O", "O", "O", "O", "Ga", "Ga", "Ga", "Ga", "O", "O", "O", "O", "O", "O", "O", "O", "Ga", "Ga", "Ga", "Ga", "O", "O", "O", "O", "Ga", "Ga", "Ga", "Ga", "O", "O", "O", "O", "O", "O", "O", "O", "Ga", "Ga", "Ga", "Ga", "O", "O", "O", "O", "Ga", "Ga", "Ga", "Ga", "O", "O", "O", "O", "O", "O", "O", "O", "Ga", "Ga", "Ga", "Ga", "O", "O", "O", "O", "Ga", "Ga", "Ga", "Ga", "O", "O", "O", "O", "Ge", "Ge", "Ge", "Ge", "Pt", "Pt", "Pt", "Ge", "Ge", "Pt", "Ge", "Pt", "Ge", "Ge", "Ge", "Pt", "Pt", "Ge", "Ge", "Pt", "Pt", "Ge", "Ge", "Ge", "Ge", "Ge", "Ge", "Ge", "Ge", "Pt", "Pt", "Pt", "Pt", "Ge", "Ge", "Ge", "Ge", "Ge", "Ge", "Ge", "Ge", "Pt", "Pt"], "cartesian_positions_angstrom": [[-3.179, -5.618, -15.591], [-1.439, -0.88, -15.468], [-2.254, -3.263, -15.374], [-2.252, -9.281, -15.352], [-3.472, -11.56, -15.252], [-1.089, -7.017, -15.23], [-5.682, -12.146, -14.045], [-4.429, -3.604, -14.051], [-4.122, -8.491, -13.866], [-5.062, -6.09, -13.887], [-0.212, -9.857, -13.761], [-1.097, -4.474, -13.375], [-1.805, -8.322, -12.705], [-6.001, -2.322, -12.606], [-2.721, -2.557, -12.563], [-2.911, -6.122, -12.434], [-1.476, -0.372, -12.383], [-4.182, -0.573, -12.295], [-5.806, -7.293, -11.828], [-1.474, -12.018, -10.689], [-4.46, -12.126, -10.669], [-0.027, -5.921, -10.65], [-3.1, -5.908, -10.65], [-1.576, -8.89, -10.293], [-0.01, -2.793, -10.21], [-4.633, -8.817, -10.198], [-3.018, -2.804, -10.147], [-3.12, -9.851, -9.944], [-0.035, -9.898, -9.898], [-4.563, -3.744, -9.772], [-1.504, -3.787, -9.739], [-6.044, -11.767, -9.482], [-3.009, -11.737, -9.454], [-1.541, -5.673, -9.438], [-4.593, -5.623, -9.418], [-1.539, -7.578, -8.888], [-6.072, -1.418, -8.881], [-3.014, -1.425, -8.853], [-4.566, -7.54, -8.801], [-4.551, -11.626, -8.126], [-1.521, -11.617, -8.124], [-3.045, -5.508, -8.085], [-0.015, -5.512, -8.069], [-1.518, -1.282, -7.43], [-4.552, -1.288, -7.432], [-3.048, -7.427, -7.424], [-0.002, -7.422, -7.41], [-3.04, -9.336, -7.136], [-6.074, -9.328, -7.122], [-4.556, -3.184, -7.089], [-1.52, -3.176, -7.074], [-4.558, -10.306, -6.788], [-1.518, -10.297, -6.789], [-3.036, -4.17, -6.778], [-0.003, -4.163, -6.775], [-4.558, -7.058, -6.262], [-3.038, -0.907, -6.274], [-1.526, -7.074, -6.279], [0.003, -0.912, -6.281], [-4.558, -10.781, -5.03], [-3.038, -4.658, -5.024], [-1.519, -10.779, -5.032], [-0.0, -4.658, -5.023], [-4.557, -7.505, -4.484], [-3.038, -1.377, -4.484], [-1.519, -7.505, -4.484], [0.0, -1.377, -4.484], [-4.557, -2.371, -4.196], [-3.038, -8.498, -4.196], [-1.519, -2.371, -4.196], [0.0, -8.498, -4.196], [-4.557, -4.28, -3.866], [-3.038, -10.408, -3.866], [-1.519, -4.28, -3.866], [0.0, -10.408, -3.866], [-4.557, -6.171, -3.178], [-3.038, -0.043, -3.178], [-1.519, -6.171, -3.178], [0.0, -0.043, -3.178], [-4.557, -10.242, -2.462], [-3.038, -4.115, -2.462], [-1.519, -10.242, -2.462], [0.0, -4.115, -2.462], [-4.557, -12.133, -1.775], [-3.038, -6.005, -1.775], [-1.519, -12.133, -1.775], [0.0, -6.005, -1.775], [-4.557, -1.787, -1.445], [-3.038, -7.915, -1.445], [-1.519, -1.787, -1.445], [0.0, -7.915, -1.445], [-4.557, -8.908, -1.156], [-3.038, -2.78, -1.156], [-1.519, -8.908, -1.156], [0.0, -2.78, -1.156], [-4.557, -5.652, -0.616], [-3.038, -11.78, -0.616], [-1.519, -5.652, -0.616], [0.0, -11.78, -0.616], [-4.557, -9.376, 0.616], [-3.038, -3.248, 0.616], [-1.519, -9.376, 0.616], [0.0, -3.248, 0.616], [-4.557, -6.119, 1.156], [-3.038, -12.247, 1.156], [-1.519, -6.119, 1.156], [0.0, -12.247, 1.156], [-4.557, -0.985, 1.445], [-3.038, -7.113, 1.445], [-1.519, -0.985, 1.445], [0.0, -7.113, 1.445], [-4.557, -2.894, 1.775], [-3.038, -9.022, 1.775], [-1.519, -2.894, 1.775], [0.0, -9.022, 1.775], [-4.557, -4.785, 2.462], [-3.038, -10.913, 2.462], [-1.519, -4.785, 2.462], [0.0, -10.913, 2.462], [-4.557, -8.857, 3.178], [-3.038, -2.729, 3.178], [-1.519, -8.857, 3.178], [0.0, -2.729, 3.178], [-4.557, -10.747, 3.866], [-3.038, -4.619, 3.866], [-1.519, -10.747, 3.866], [0.0, -4.619, 3.866], [-4.557, -0.401, 4.196], [-3.038, -6.529, 4.196], [-1.519, -0.401, 4.196], [0.0, -6.529, 4.196], [-4.557, -7.522, 4.484], [-3.038, -1.394, 4.484], [-1.519, -7.522, 4.484], [0.0, -1.394, 4.484], [-4.557, -4.241, 5.023], [-3.038, -10.373, 5.03], [-1.518, -4.24, 5.024], [0.001, -10.375, 5.032], [-4.554, -7.986, 6.281], [-3.037, -1.841, 6.261], [-1.519, -7.991, 6.275], [-0.006, -1.825, 6.279], [-4.558, -4.736, 6.776], [-1.514, -4.73, 6.778], [-6.073, -10.858, 6.788], [-3.036, -10.85, 6.787], [-6.075, -5.724, 7.073], [-3.035, -5.715, 7.088], [-4.553, -11.828, 7.119], [-1.519, -11.82, 7.133], [-4.557, -1.478, 7.409], [-1.527, -1.473, 7.424], [-3.032, -7.612, 7.432], [-6.074, -7.617, 7.43], [-4.572, -3.388, 8.069], [-1.524, -3.392, 8.085], [-0.001, -9.537, 8.123], [-3.03, -9.528, 8.123], [-3.045, -1.359, 8.799], [-1.494, -7.474, 8.855], [-4.553, -7.481, 8.881], [-0.019, -1.322, 8.889], [-3.071, -3.276, 9.417], [-0.019, -3.228, 9.439], [-1.488, -9.419, 9.454], [-4.522, -9.39, 9.48], [-6.06, -5.115, 9.741], [-3.043, -5.155, 9.771], [-4.59, -11.258, 9.894], [-1.599, -11.304, 9.94], [-1.499, -6.093, 10.147], [-4.566, -6.107, 10.209], [-3.112, -0.082, 10.198], [-0.055, -0.007, 10.29], [-1.579, -2.996, 10.652], [-4.582, -2.976, 10.649], [-2.94, -9.032, 10.669], [-6.029, -9.14, 10.688], [-4.274, -1.606, 11.831], [-2.656, -8.332, 12.293], [-6.024, -8.527, 12.378], [-1.377, -2.772, 12.432], [-1.204, -6.348, 12.562], [-4.475, -6.575, 12.604], [-0.276, -0.569, 12.702], [-5.647, -4.428, 13.367], [-4.756, -11.297, 13.761], [-3.525, -2.807, 13.884], [-2.589, -0.403, 13.877], [-4.151, -9.009, 14.044], [-2.903, -5.294, 14.058], [-5.635, -1.888, 15.229], [-1.942, -9.597, 15.256], [-0.715, -11.874, 15.352], [-0.719, -5.633, 15.371], [-5.987, -8.02, 15.465], [-1.647, -3.283, 15.589], [-3.826, -8.778, 16.817], [-3.828, -2.622, 16.82], [-4.816, -11.076, 16.736], [-4.835, -4.943, 16.75], [-2.775, -0.322, 16.78], [-2.808, -6.486, 16.695], [-1.834, -9.538, 18.25], [-1.795, -3.417, 18.292], [-5.819, -1.889, 18.256], [-5.87, -8.018, 18.257], [-0.77, -11.84, 18.216], [-0.82, -5.723, 18.242], [-3.86, -8.764, 19.68], [-3.811, -2.648, 19.71], [-4.829, -11.074, 19.633], [-4.872, -4.952, 19.675], [-2.776, -0.347, 19.67], [-2.828, -6.472, 19.67], [-1.802, -9.546, 21.172], [-1.785, -3.414, 21.189], [-5.819, -1.914, 21.149], [-5.851, -8.004, 21.228], [-0.794, -11.865, 21.105], [-0.788, -5.709, 21.108]]}, "structure_relaxed_in_r2scan": {"lattice_angstrom": [[-6.077, 0.0, 0.0], [0.0, -12.256, 0.0], [-1.498, -5.673, 37.898]], "species": ["Ge", "Ge", "Pt", "Pt", "Ge", "Ge", "Pt", "Ge", "Ge", "Pt", "Ge", "Ge", "Pt", "Pt", "Pt", "Ge", "Ge", "Ge", "Ge", "O", "O", "O", "O", "Ga", "Ga", "Ga", "Ga", "O", "O", "O", "O", "Ga", "Ga", "Ga", "Ga", "O", "O", "O", "O", "O", "O", "O", "O", "Ga", "Ga", "Ga", "Ga", "O", "O", "O", "O", "Ga", "Ga", "Ga", "Ga", "O", "O", "O", "O", "O", "O", "O", "O", "Ga", "Ga", "Ga", "Ga", "O", "O", "O", "O", "Ga", "Ga", "Ga", "Ga", "O", "O", "O", "O", "O", "O", "O", "O", "Ga", "Ga", "Ga", "Ga", "O", "O", "O", "O", "Ga", "Ga", "Ga", "Ga", "O", "O", "O", "O", "O", "O", "O", "O", "Ga", "Ga", "Ga", "Ga", "O", "O", "O", "O", "Ga", "Ga", "Ga", "Ga", "O", "O", "O", "O", "O", "O", "O", "O", "Ga", "Ga", "Ga", "Ga", "O", "O", "O", "O", "Ga", "Ga", "Ga", "Ga", "O", "O", "O", "O", "O", "O", "O", "O", "Ga", "Ga", "Ga", "Ga", "O", "O", "O", "O", "Ga", "Ga", "Ga", "Ga", "O", "O", "O", "O", "O", "O", "O", "O", "Ga", "Ga", "Ga", "Ga", "O", "O", "O", "O", "Ga", "Ga", "Ga", "Ga", "O", "O", "O", "O", "Ge", "Ge", "Ge", "Ge", "Pt", "Pt", "Pt", "Ge", "Ge", "Pt", "Ge", "Pt", "Ge", "Ge", "Ge", "Pt", "Pt", "Ge", "Ge", "Pt", "Pt", "Ge", "Ge", "Ge", "Ge", "Ge", "Ge", "Ge", "Ge", "Pt", "Pt", "Pt", "Pt", "Ge", "Ge", "Ge", "Ge", "Ge", "Ge", "Ge", "Ge", "Pt", "Pt"], "cartesian_positions_angstrom": [[-3.205, -5.578, -15.663], [-1.42, -0.871, -15.412], [-2.342, -3.219, -15.394], [-2.279, -9.279, -15.36], [-3.46, -11.574, -15.27], [-1.15, -6.99, -15.266], [-5.634, -12.156, -14.051], [-4.4, -3.715, -13.878], [-4.087, -8.632, -13.726], [-5.021, -6.186, -13.914], [-0.26, -9.866, -13.781], [-1.136, -4.4, -13.464], [-1.808, -8.287, -12.704], [-6.033, -2.345, -12.596], [-2.722, -2.507, -12.538], [-2.906, -6.078, -12.44], [-1.478, -0.269, -12.406], [-4.165, -0.554, -12.302], [-5.803, -7.269, -11.841], [-1.456, -12.028, -10.659], [-4.462, -12.125, -10.658], [-0.022, -5.926, -10.624], [-3.094, -5.903, -10.645], [-1.571, -8.891, -10.289], [-0.018, -2.789, -10.202], [-4.621, -8.799, -10.249], [-3.026, -2.804, -10.15], [-3.113, -9.846, -9.932], [-0.026, -9.883, -9.892], [-4.571, -3.74, -9.745], [-1.51, -3.778, -9.705], [-6.03, -11.758, -9.488], [-3.0, -11.736, -9.462], [-1.54, -5.664, -9.441], [-4.59, -5.618, -9.415], [-1.539, -7.574, -8.869], [-6.067, -1.418, -8.849], [-3.015, -1.424, -8.828], [-4.56, -7.544, -8.79], [-4.548, -11.616, -8.118], [-1.518, -11.61, -8.112], [-3.044, -5.505, -8.073], [-0.015, -5.51, -8.052], [-1.513, -1.271, -7.437], [-4.549, -1.278, -7.44], [-3.049, -7.421, -7.433], [-0.0, -7.416, -7.423], [-3.039, -9.324, -7.105], [-6.075, -9.318, -7.096], [-4.554, -3.171, -7.052], [-1.518, -3.162, -7.036], [-4.558, -10.296, -6.794], [-1.518, -10.292, -6.79], [-3.034, -4.16, -6.781], [-0.001, -4.155, -6.777], [-4.558, -7.058, -6.252], [-3.036, -0.902, -6.262], [-1.526, -7.076, -6.269], [0.006, -0.905, -6.267], [-4.558, -10.763, -5.022], [-3.037, -4.644, -5.014], [-1.519, -10.763, -5.02], [-0.0, -4.643, -5.012], [-4.557, -7.505, -4.484], [-3.038, -1.377, -4.484], [-1.519, -7.505, -4.484], [0.0, -1.377, -4.484], [-4.557, -2.371, -4.196], [-3.038, -8.498, -4.196], [-1.519, -2.371, -4.196], [0.0, -8.498, -4.196], [-4.557, -4.28, -3.866], [-3.038, -10.408, -3.866], [-1.519, -4.28, -3.866], [0.0, -10.408, -3.866], [-4.557, -6.171, -3.178], [-3.038, -0.043, -3.178], [-1.519, -6.171, -3.178], [0.0, -0.043, -3.178], [-4.557, -10.242, -2.462], [-3.038, -4.115, -2.462], [-1.519, -10.242, -2.462], [0.0, -4.115, -2.462], [-4.557, -12.133, -1.775], [-3.038, -6.005, -1.775], [-1.519, -12.133, -1.775], [0.0, -6.005, -1.775], [-4.557, -1.787, -1.445], [-3.038, -7.915, -1.445], [-1.519, -1.787, -1.445], [0.0, -7.915, -1.445], [-4.557, -8.908, -1.156], [-3.038, -2.78, -1.156], [-1.519, -8.908, -1.156], [0.0, -2.78, -1.156], [-4.557, -5.652, -0.616], [-3.038, -11.78, -0.616], [-1.519, -5.652, -0.616], [0.0, -11.78, -0.616], [-4.557, -9.376, 0.616], [-3.038, -3.248, 0.616], [-1.519, -9.376, 0.616], [0.0, -3.248, 0.616], [-4.557, -6.119, 1.156], [-3.038, -12.247, 1.156], [-1.519, -6.119, 1.156], [0.0, -12.247, 1.156], [-4.557, -0.985, 1.445], [-3.038, -7.113, 1.445], [-1.519, -0.985, 1.445], [0.0, -7.113, 1.445], [-4.557, -2.894, 1.775], [-3.038, -9.022, 1.775], [-1.519, -2.894, 1.775], [0.0, -9.022, 1.775], [-4.557, -4.785, 2.462], [-3.038, -10.913, 2.462], [-1.519, -4.785, 2.462], [0.0, -10.913, 2.462], [-4.557, -8.857, 3.178], [-3.038, -2.729, 3.178], [-1.519, -8.857, 3.178], [0.0, -2.729, 3.178], [-4.557, -10.747, 3.866], [-3.038, -4.619, 3.866], [-1.519, -10.747, 3.866], [0.0, -4.619, 3.866], [-4.557, -0.401, 4.196], [-3.038, -6.529, 4.196], [-1.519, -0.401, 4.196], [0.0, -6.529, 4.196], [-4.557, -7.522, 4.484], [-3.038, -1.394, 4.484], [-1.519, -7.522, 4.484], [0.0, -1.394, 4.484], [-4.557, -4.255, 5.012], [-3.038, -10.391, 5.022], [-1.518, -4.254, 5.014], [0.001, -10.391, 5.02], [-4.548, -7.992, 6.268], [-3.036, -1.84, 6.252], [-1.515, -7.995, 6.263], [-0.004, -1.821, 6.27], [-4.556, -4.741, 6.778], [-1.512, -4.736, 6.782], [-6.072, -10.86, 6.791], [-3.036, -10.856, 6.794], [-6.072, -5.734, 7.037], [-3.033, -5.725, 7.054], [-4.553, -11.834, 7.096], [-1.517, -11.828, 7.105], [-4.554, -1.48, 7.424], [-1.526, -1.475, 7.434], [-3.026, -7.619, 7.441], [-6.067, -7.625, 7.437], [-4.567, -3.386, 8.053], [-1.521, -3.391, 8.074], [0.006, -9.542, 8.113], [-3.023, -9.536, 8.119], [-3.036, -1.352, 8.79], [-1.49, -7.471, 8.829], [-4.543, -7.478, 8.85], [-0.013, -1.321, 8.87], [-3.065, -3.277, 9.417], [-0.014, -3.231, 9.442], [-1.474, -9.415, 9.464], [-4.504, -9.392, 9.489], [-6.06, -5.116, 9.706], [-3.044, -5.155, 9.747], [-4.575, -11.268, 9.892], [-1.587, -11.304, 9.932], [-1.499, -6.09, 10.15], [-4.569, -6.106, 10.203], [-3.094, -0.095, 10.248], [-0.044, -0.004, 10.289], [-1.567, -2.99, 10.647], [-4.572, -2.967, 10.626], [-2.935, -9.025, 10.66], [-6.005, -9.121, 10.661], [-4.273, -1.623, 11.842], [-2.637, -8.335, 12.301], [-6.025, -8.624, 12.408], [-1.375, -2.812, 12.441], [-1.191, -6.384, 12.539], [-4.504, -6.546, 12.597], [-0.277, -0.602, 12.705], [-5.68, -4.488, 13.463], [-4.803, -11.277, 13.779], [-3.488, -2.702, 13.917], [-2.554, -0.256, 13.729], [-4.1, -8.988, 14.054], [-2.869, -5.174, 13.88], [-5.691, -1.891, 15.269], [-1.924, -9.563, 15.272], [-0.744, -11.859, 15.36], [-0.807, -5.662, 15.396], [-5.96, -8.01, 15.414], [-1.67, -3.304, 15.664], [-3.864, -8.782, 16.832], [-3.863, -2.625, 16.819], [-4.822, -11.093, 16.712], [-4.874, -4.948, 16.745], [-2.798, -0.334, 16.726], [-2.848, -6.492, 16.678], [-1.851, -9.563, 18.235], [-1.79, -3.422, 18.331], [-5.828, -1.908, 18.254], [-5.895, -8.067, 18.272], [-0.788, -11.869, 18.203], [-0.832, -5.754, 18.237], [-3.871, -8.792, 19.664], [-3.827, -2.677, 19.695], [-4.828, -11.123, 19.569], [-4.889, -4.983, 19.664], [-2.79, -0.382, 19.647], [-2.856, -6.479, 19.629], [-1.832, -9.601, 21.154], [-1.78, -3.456, 21.186], [-5.832, -1.96, 21.175], [-5.883, -8.057, 21.224], [-0.823, -11.925, 21.081], [-0.823, -5.767, 21.068]]}}, {"contact_face": "(100)", "contact_strains_percent": [3.2, -2.3], "area_angstrom2": 74.5, "formula": "Ga64Ge45O96Pt24", "electron_barrier_eV": 0.8, "hole_barrier_eV": 3.39, "interface_energy_J_per_m2": 1.46, "rough_electron_barriers_at_the_semiconductors_upper_and_lower_faces_from_the_field_in_its_middle_eV": [0.7, 0.89], "k_mesh": [4, 2, 1], "largest_force_eV_per_angstrom": 0.073, "relaxation_settled": true, "thickest_mixed_layer_angstrom": 0.0, "contact_atoms": 69, "contact_atoms_over_3.6_angstrom_from_the_semiconductors": 50, "structure_from_the_learned_potential": {"lattice_angstrom": [[-6.077, 0.0, 0.0], [0.0, -12.256, 0.0], [-2.807, 0.98, 39.396]], "species": ["Ge", "Ge", "Ge", "Ge", "Pt", "Pt", "Pt", "Pt", "Ge", "Pt", "Ge", "Ge", "Ge", "Ge", "Ge", "O", "O", "O", "O", "Ga", "Ga", "Ga", "Ga", "O", "O", "O", "O", "Ga", "Ga", "Ga", "Ga", "O", "O", "O", "O", "O", "O", "O", "O", "Ga", "Ga", "Ga", "Ga", "O", "O", "O", "O", "Ga", "Ga", "Ga", "Ga", "O", "O", "O", "O", "O", "O", "O", "O", "Ga", "Ga", "Ga", "Ga", "O", "O", "O", "O", "Ga", "Ga", "Ga", "Ga", "O", "O", "O", "O", "O", "O", "O", "O", "Ga", "Ga", "Ga", "Ga", "O", "O", "O", "O", "Ga", "Ga", "Ga", "Ga", "O", "O", "O", "O", "O", "O", "O", "O", "Ga", "Ga", "Ga", "Ga", "O", "O", "O", "O", "Ga", "Ga", "Ga", "Ga", "O", "O", "O", "O", "O", "O", "O", "O", "Ga", "Ga", "Ga", "Ga", "O", "O", "O", "O", "Ga", "Ga", "Ga", "Ga", "O", "O", "O", "O", "O", "O", "O", "O", "Ga", "Ga", "Ga", "Ga", "O", "O", "O", "O", "Ga", "Ga", "Ga", "Ga", "O", "O", "O", "O", "O", "O", "O", "O", "Ga", "Ga", "Ga", "Ga", "O", "O", "O", "O", "Ga", "Ga", "Ga", "Ga", "O", "O", "O", "O", "Ge", "Ge", "Ge", "Ge", "Ge", "Ge", "Pt", "Pt", "Pt", "Ge", "Pt", "Pt", "Pt", "Pt", "Ge", "Ge", "Ge", "Ge", "Ge", "Ge", "Ge", "Ge", "Pt", "Pt", "Pt", "Pt", "Ge", "Ge", "Ge", "Ge", "Ge", "Ge", "Ge", "Ge", "Pt", "Pt", "Pt", "Pt", "Ge", "Ge", "Ge", "Ge", "Ge", "Ge", "Ge", "Ge", "Pt", "Pt", "Pt", "Pt", "Ge", "Ge", "Ge", "Ge"], "cartesian_positions_angstrom": [[-2.456, -0.858, -15.021], [-1.939, -7.04, -15.05], [-1.714, -9.909, -14.615], [-1.591, -3.795, -14.477], [-0.151, -0.72, -13.935], [-3.919, -4.039, -13.701], [-4.018, -9.94, -13.827], [-4.188, -6.947, -13.874], [-5.962, -2.886, -12.736], [-1.651, -8.114, -12.755], [-4.341, -12.059, -12.526], [-0.064, -5.995, -12.459], [-5.385, -8.643, -12.343], [-2.675, -5.753, -12.309], [-2.08, -0.998, -12.091], [-1.634, -12.065, -10.739], [-4.643, -12.08, -10.717], [-5.974, -5.936, -10.642], [-2.976, -6.006, -10.565], [-1.61, -8.855, -10.334], [-2.911, -2.693, -10.259], [-6.004, -2.811, -10.209], [-4.682, -8.913, -10.041], [-4.419, -3.724, -9.918], [-3.117, -9.862, -9.869], [-1.466, -3.798, -9.878], [-0.15, -9.914, -9.77], [-0.094, -11.803, -9.542], [-3.099, -11.748, -9.473], [-4.498, -5.61, -9.423], [-1.459, -5.667, -9.391], [-0.018, -1.439, -8.917], [-3.052, -1.415, -8.86], [-1.498, -7.57, -8.861], [-4.559, -7.54, -8.791], [-4.587, -11.636, -8.128], [-1.55, -11.65, -8.117], [-6.041, -5.482, -8.092], [-3.019, -5.502, -8.067], [-4.569, -1.277, -7.447], [-1.544, -1.275, -7.428], [-3.024, -7.428, -7.41], [-6.064, -7.429, -7.404], [-4.567, -3.183, -7.137], [-1.528, -3.179, -7.127], [-3.034, -9.334, -7.111], [-6.06, -9.326, -7.077], [-1.508, -10.311, -6.803], [-4.549, -10.327, -6.783], [-3.047, -4.15, -6.78], [-0.008, -4.146, -6.775], [-4.546, -7.043, -6.26], [-3.057, -0.924, -6.274], [-1.507, -7.049, -6.272], [-0.01, -0.935, -6.289], [-4.555, -10.794, -5.023], [-3.04, -4.64, -5.028], [-1.518, -10.782, -5.035], [-0.002, -4.646, -5.028], [-4.557, -7.505, -4.484], [-3.038, -1.377, -4.484], [-1.519, -7.505, -4.484], [0.0, -1.377, -4.484], [-4.557, -2.371, -4.196], [-3.038, -8.498, -4.196], [-1.519, -2.371, -4.196], [0.0, -8.498, -4.196], [-4.557, -4.28, -3.866], [-3.038, -10.408, -3.866], [-1.519, -4.28, -3.866], [0.0, -10.408, -3.866], [-4.557, -6.171, -3.178], [-3.038, -0.043, -3.178], [-1.519, -6.171, -3.178], [0.0, -0.043, -3.178], [-4.557, -10.242, -2.462], [-3.038, -4.115, -2.462], [-1.519, -10.242, -2.462], [0.0, -4.115, -2.462], [-4.557, -12.133, -1.775], [-3.038, -6.005, -1.775], [-1.519, -12.133, -1.775], [0.0, -6.005, -1.775], [-4.557, -1.787, -1.445], [-3.038, -7.915, -1.445], [-1.519, -1.787, -1.445], [0.0, -7.915, -1.445], [-4.557, -8.908, -1.156], [-3.038, -2.78, -1.156], [-1.519, -8.908, -1.156], [0.0, -2.78, -1.156], [-4.557, -5.652, -0.616], [-3.038, -11.78, -0.616], [-1.519, -5.652, -0.616], [0.0, -11.78, -0.616], [-4.557, -9.376, 0.616], [-3.038, -3.248, 0.616], [-1.519, -9.376, 0.616], [0.0, -3.248, 0.616], [-4.557, -6.119, 1.156], [-3.038, -12.247, 1.156], [-1.519, -6.119, 1.156], [0.0, -12.247, 1.156], [-4.557, -0.985, 1.445], [-3.038, -7.113, 1.445], [-1.519, -0.985, 1.445], [0.0, -7.113, 1.445], [-4.557, -2.894, 1.775], [-3.038, -9.022, 1.775], [-1.519, -2.894, 1.775], [0.0, -9.022, 1.775], [-4.557, -4.785, 2.462], [-3.038, -10.913, 2.462], [-1.519, -4.785, 2.462], [0.0, -10.913, 2.462], [-4.557, -8.857, 3.178], [-3.038, -2.729, 3.178], [-1.519, -8.857, 3.178], [0.0, -2.729, 3.178], [-4.557, -10.747, 3.866], [-3.038, -4.619, 3.866], [-1.519, -10.747, 3.866], [0.0, -4.619, 3.866], [-4.557, -0.401, 4.196], [-3.038, -6.529, 4.196], [-1.519, -0.401, 4.196], [0.0, -6.529, 4.196], [-4.557, -7.522, 4.484], [-3.038, -1.394, 4.484], [-1.519, -7.522, 4.484], [0.0, -1.394, 4.484], [-4.557, -4.245, 5.035], [-3.038, -10.375, 5.031], [-1.516, -4.241, 5.029], [-0.002, -10.376, 5.031], [-4.546, -7.973, 6.278], [-3.049, -1.85, 6.28], [-1.508, -7.981, 6.267], [-0.012, -1.852, 6.274], [-3.042, -10.867, 6.781], [-0.004, -10.868, 6.781], [-1.51, -4.717, 6.786], [-4.549, -4.724, 6.794], [-3.027, -5.707, 7.092], [-4.563, -11.844, 7.095], [-6.069, -5.705, 7.116], [-1.524, -11.843, 7.132], [-6.06, -7.606, 7.408], [-3.025, -7.604, 7.413], [-1.533, -1.496, 7.424], [-4.575, -1.486, 7.424], [-6.047, -9.518, 8.09], [-3.012, -9.528, 8.097], [-1.545, -3.39, 8.113], [-4.588, -3.394, 8.123], [-1.505, -7.491, 8.815], [-0.007, -1.367, 8.853], [-3.097, -1.339, 8.876], [-4.509, -7.464, 8.886], [-1.438, -9.39, 9.414], [-4.49, -9.382, 9.444], [-3.122, -3.255, 9.467], [-0.069, -3.251, 9.493], [-3.08, -5.133, 9.791], [-4.55, -11.259, 9.801], [-0.066, -5.149, 9.847], [-1.447, -11.28, 9.871], [-1.575, -6.158, 10.128], [-3.026, -0.001, 10.204], [-6.025, -0.06, 10.212], [-4.593, -6.13, 10.254], [-1.64, -2.818, 10.648], [-5.965, -8.981, 10.648], [-2.899, -9.165, 10.696], [-4.683, -3.062, 10.786], [-2.1, -2.226, 12.298], [-2.515, -10.029, 12.25], [-5.521, -8.405, 12.317], [-2.029, -6.723, 12.471], [-4.877, -3.82, 12.482], [-5.531, -0.783, 12.576], [-3.131, -0.081, 12.687], [-4.453, -6.301, 12.73], [-2.693, -4.279, 13.424], [-4.761, -10.397, 13.617], [-1.347, -8.726, 13.845], [-0.388, -2.759, 14.026], [-0.715, -11.634, 14.313], [-0.793, -6.064, 14.55], [-3.36, -6.033, 15.235], [-3.3, -9.16, 15.3], [-2.939, -12.074, 15.23], [-2.572, -2.904, 15.466], [-0.122, -7.694, 16.191], [-0.097, -10.277, 16.26], [0.105, -1.176, 15.94], [0.091, -4.333, 16.022], [-3.866, -7.579, 17.182], [-3.853, -10.668, 17.231], [-3.713, -1.321, 17.025], [-3.755, -4.342, 17.133], [-1.577, -7.499, 18.224], [-1.596, -10.66, 18.187], [-1.41, -1.289, 18.008], [-1.446, -4.362, 18.036], [-4.556, -5.912, 18.944], [-4.603, -9.095, 19.009], [-4.527, -12.203, 19.057], [-4.517, -2.822, 18.965], [-0.774, -5.821, 19.956], [-0.79, -9.152, 19.977], [-0.718, -12.16, 20.054], [-0.735, -2.816, 19.918], [-3.07, -5.874, 21.002], [-3.051, -9.166, 20.936], [-2.998, -12.097, 21.036], [-3.002, -2.846, 20.974], [-0.015, -7.486, 21.691], [-0.007, -10.581, 21.863], [0.063, -1.43, 21.894], [0.04, -4.332, 21.804], [-3.814, -7.612, 22.655], [-3.835, -10.57, 22.937], [-3.722, -1.34, 22.913], [-3.801, -4.267, 22.899], [-1.538, -7.51, 23.645], [-1.529, -10.523, 23.884], [-1.406, -1.338, 24.063], [-1.512, -4.357, 23.747]]}, "structure_relaxed_in_r2scan": {"lattice_angstrom": [[-6.077, 0.0, 0.0], [0.0, -12.256, 0.0], [-2.793, 1.035, 39.406]], "species": ["Ge", "Ge", "Ge", "Ge", "Pt", "Pt", "Pt", "Pt", "Ge", "Pt", "Ge", "Ge", "Ge", "Ge", "Ge", "O", "O", "O", "O", "Ga", "Ga", "Ga", "Ga", "O", "O", "O", "O", "Ga", "Ga", "Ga", "Ga", "O", "O", "O", "O", "O", "O", "O", "O", "Ga", "Ga", "Ga", "Ga", "O", "O", "O", "O", "Ga", "Ga", "Ga", "Ga", "O", "O", "O", "O", "O", "O", "O", "O", "Ga", "Ga", "Ga", "Ga", "O", "O", "O", "O", "Ga", "Ga", "Ga", "Ga", "O", "O", "O", "O", "O", "O", "O", "O", "Ga", "Ga", "Ga", "Ga", "O", "O", "O", "O", "Ga", "Ga", "Ga", "Ga", "O", "O", "O", "O", "O", "O", "O", "O", "Ga", "Ga", "Ga", "Ga", "O", "O", "O", "O", "Ga", "Ga", "Ga", "Ga", "O", "O", "O", "O", "O", "O", "O", "O", "Ga", "Ga", "Ga", "Ga", "O", "O", "O", "O", "Ga", "Ga", "Ga", "Ga", "O", "O", "O", "O", "O", "O", "O", "O", "Ga", "Ga", "Ga", "Ga", "O", "O", "O", "O", "Ga", "Ga", "Ga", "Ga", "O", "O", "O", "O", "O", "O", "O", "O", "Ga", "Ga", "Ga", "Ga", "O", "O", "O", "O", "Ga", "Ga", "Ga", "Ga", "O", "O", "O", "O", "Ge", "Ge", "Ge", "Ge", "Ge", "Ge", "Pt", "Pt", "Pt", "Ge", "Pt", "Pt", "Pt", "Pt", "Ge", "Ge", "Ge", "Ge", "Ge", "Ge", "Ge", "Ge", "Pt", "Pt", "Pt", "Pt", "Ge", "Ge", "Ge", "Ge", "Ge", "Ge", "Ge", "Ge", "Pt", "Pt", "Pt", "Pt", "Ge", "Ge", "Ge", "Ge", "Ge", "Ge", "Ge", "Ge", "Pt", "Pt", "Pt", "Pt", "Ge", "Ge", "Ge", "Ge"], "cartesian_positions_angstrom": [[-2.499, -0.872, -14.99], [-1.911, -7.095, -15.186], [-1.734, -10.028, -14.663], [-1.731, -3.74, -14.414], [-0.201, -0.772, -13.871], [-4.014, -4.189, -13.588], [-4.022, -9.971, -13.797], [-4.13, -7.055, -13.934], [-6.038, -2.9, -12.692], [-1.721, -8.325, -12.766], [-4.457, -12.057, -12.492], [0.085, -5.808, -12.494], [-5.429, -8.592, -12.352], [-2.54, -5.962, -12.348], [-2.137, -0.942, -12.08], [-1.659, -12.06, -10.706], [-4.669, -12.081, -10.666], [-5.937, -5.9, -10.654], [-2.928, -5.971, -10.589], [-1.596, -8.864, -10.303], [-2.9, -2.671, -10.254], [-5.994, -2.788, -10.198], [-4.684, -8.879, -10.093], [-4.407, -3.7, -9.892], [-3.123, -9.843, -9.851], [-1.455, -3.767, -9.835], [-0.139, -9.906, -9.734], [-0.108, -11.785, -9.515], [-3.118, -11.727, -9.451], [-4.464, -5.602, -9.45], [-1.428, -5.646, -9.415], [-0.022, -1.43, -8.877], [-3.055, -1.404, -8.829], [-1.481, -7.553, -8.853], [-4.539, -7.531, -8.788], [-4.586, -11.623, -8.096], [-1.557, -11.634, -8.095], [-6.03, -5.471, -8.09], [-3.007, -5.489, -8.073], [-4.57, -1.265, -7.441], [-1.546, -1.266, -7.429], [-3.017, -7.405, -7.423], [-6.053, -7.404, -7.418], [-4.567, -3.169, -7.107], [-1.528, -3.167, -7.09], [-3.027, -9.308, -7.087], [-6.056, -9.298, -7.051], [-1.501, -10.287, -6.8], [-4.544, -10.297, -6.782], [-3.047, -4.144, -6.785], [-0.008, -4.14, -6.778], [-4.539, -7.036, -6.252], [-3.056, -0.921, -6.259], [-1.502, -7.043, -6.265], [-0.013, -0.93, -6.274], [-4.554, -10.773, -5.016], [-3.04, -4.628, -5.022], [-1.517, -10.764, -5.026], [-0.002, -4.633, -5.02], [-4.557, -7.505, -4.484], [-3.038, -1.377, -4.484], [-1.519, -7.505, -4.484], [0.0, -1.377, -4.484], [-4.557, -2.371, -4.196], [-3.038, -8.498, -4.196], [-1.519, -2.371, -4.196], [0.0, -8.498, -4.196], [-4.557, -4.28, -3.866], [-3.038, -10.408, -3.866], [-1.519, -4.28, -3.866], [0.0, -10.408, -3.866], [-4.557, -6.171, -3.178], [-3.038, -0.043, -3.178], [-1.519, -6.171, -3.178], [0.0, -0.043, -3.178], [-4.557, -10.242, -2.462], [-3.038, -4.115, -2.462], [-1.519, -10.242, -2.462], [0.0, -4.115, -2.462], [-4.557, -12.133, -1.775], [-3.038, -6.005, -1.775], [-1.519, -12.133, -1.775], [0.0, -6.005, -1.775], [-4.557, -1.787, -1.445], [-3.038, -7.915, -1.445], [-1.519, -1.787, -1.445], [0.0, -7.915, -1.445], [-4.557, -8.908, -1.156], [-3.038, -2.78, -1.156], [-1.519, -8.908, -1.156], [0.0, -2.78, -1.156], [-4.557, -5.652, -0.616], [-3.038, -11.78, -0.616], [-1.519, -5.652, -0.616], [0.0, -11.78, -0.616], [-4.557, -9.376, 0.616], [-3.038, -3.248, 0.616], [-1.519, -9.376, 0.616], [0.0, -3.248, 0.616], [-4.557, -6.119, 1.156], [-3.038, -12.247, 1.156], [-1.519, -6.119, 1.156], [0.0, -12.247, 1.156], [-4.557, -0.985, 1.445], [-3.038, -7.113, 1.445], [-1.519, -0.985, 1.445], [0.0, -7.113, 1.445], [-4.557, -2.894, 1.775], [-3.038, -9.022, 1.775], [-1.519, -2.894, 1.775], [0.0, -9.022, 1.775], [-4.557, -4.785, 2.462], [-3.038, -10.913, 2.462], [-1.519, -4.785, 2.462], [0.0, -10.913, 2.462], [-4.557, -8.857, 3.178], [-3.038, -2.729, 3.178], [-1.519, -8.857, 3.178], [0.0, -2.729, 3.178], [-4.557, -10.747, 3.866], [-3.038, -4.619, 3.866], [-1.519, -10.747, 3.866], [0.0, -4.619, 3.866], [-4.557, -0.401, 4.196], [-3.038, -6.529, 4.196], [-1.519, -0.401, 4.196], [0.0, -6.529, 4.196], [-4.557, -7.522, 4.484], [-3.038, -1.394, 4.484], [-1.519, -7.522, 4.484], [0.0, -1.394, 4.484], [-4.556, -4.259, 5.025], [-3.038, -10.39, 5.022], [-1.516, -4.258, 5.021], [-0.002, -10.391, 5.024], [-4.542, -7.977, 6.266], [-3.048, -1.853, 6.267], [-1.504, -7.983, 6.258], [-0.012, -1.854, 6.263], [-3.044, -10.874, 6.784], [-0.006, -10.876, 6.787], [-1.508, -4.731, 6.788], [-4.546, -4.736, 6.792], [-3.024, -5.721, 7.064], [-4.563, -11.858, 7.066], [-6.065, -5.719, 7.084], [-1.526, -11.855, 7.105], [-6.054, -7.616, 7.416], [-3.02, -7.616, 7.422], [-1.533, -1.507, 7.43], [-4.574, -1.497, 7.428], [-6.041, -9.524, 8.082], [-3.007, -9.534, 8.088], [-1.544, -3.4, 8.1], [-4.583, -3.403, 8.107], [-1.497, -7.491, 8.801], [-0.007, -1.37, 8.833], [-3.086, -1.346, 8.85], [-4.507, -7.468, 8.864], [-1.423, -9.385, 9.423], [-4.483, -9.389, 9.448], [-3.119, -3.274, 9.463], [-0.066, -3.259, 9.486], [-3.074, -5.153, 9.772], [-4.544, -11.271, 9.769], [-0.07, -5.155, 9.814], [-1.432, -11.278, 9.85], [-1.569, -6.172, 10.153], [-3.014, -0.0, 10.192], [-6.02, -0.07, 10.219], [-4.599, -6.127, 10.256], [-1.636, -2.849, 10.636], [-5.953, -8.986, 10.649], [-2.894, -9.164, 10.686], [-4.666, -3.068, 10.756], [-2.068, -2.187, 12.272], [-2.515, -10.031, 12.253], [-5.502, -8.391, 12.329], [-2.037, -6.762, 12.475], [-4.836, -3.79, 12.483], [-5.528, -0.771, 12.554], [-3.138, -0.082, 12.665], [-4.451, -6.276, 12.733], [-2.628, -4.269, 13.386], [-4.774, -10.438, 13.594], [-1.34, -8.749, 13.867], [-0.369, -2.666, 13.994], [-0.733, -11.687, 14.309], [-0.777, -6.084, 14.517], [-3.34, -6.098, 15.213], [-3.329, -9.09, 15.331], [-2.961, -12.138, 15.226], [-2.676, -2.923, 15.423], [-0.161, -7.618, 16.266], [-0.104, -10.274, 16.198], [0.079, -1.184, 15.98], [0.076, -4.32, 15.978], [-3.88, -7.513, 17.298], [-3.836, -10.674, 17.177], [-3.74, -1.348, 17.062], [-3.744, -4.431, 17.095], [-1.576, -7.482, 18.383], [-1.591, -10.644, 18.152], [-1.431, -1.35, 18.01], [-1.429, -4.355, 18.043], [-4.557, -5.878, 19.052], [-4.607, -9.159, 19.006], [-4.541, -12.197, 19.023], [-4.527, -2.881, 18.962], [-0.779, -5.731, 20.052], [-0.787, -9.247, 19.994], [-0.744, -12.198, 19.995], [-0.76, -2.815, 19.951], [-3.093, -5.842, 21.165], [-3.067, -9.254, 20.894], [-3.028, -12.143, 20.987], [-3.044, -2.8, 21.0], [0.005, -7.53, 21.665], [-0.028, -10.64, 21.882], [0.021, -1.393, 21.911], [-0.017, -4.256, 21.91], [-3.793, -7.75, 22.674], [-3.845, -10.629, 22.929], [-3.778, -1.276, 22.941], [-3.86, -4.121, 22.989], [-1.511, -7.546, 23.632], [-1.536, -10.557, 23.924], [-1.465, -1.384, 24.121], [-1.576, -4.372, 23.784]]}}, {"contact_face": "(100)", "contact_strains_percent": [6.4, -5.3], "area_angstrom2": 74.5, "formula": "Ga64Ge46O96Pt23", "electron_barrier_eV": 1.33, "hole_barrier_eV": 2.85, "interface_energy_J_per_m2": 1.23, "k_mesh": [4, 2, 1], "largest_force_eV_per_angstrom": 0.08, "relaxation_settled": true, "thickest_mixed_layer_angstrom": 0.0, "contact_atoms": 69, "contact_atoms_over_3.6_angstrom_from_the_semiconductors": 50, "structure_from_the_learned_potential": {"lattice_angstrom": [[-1.519, 6.128, 0.0], [-12.153, 0.0, 0.0], [1.165, 1.637, 39.61]], "species": ["Ge", "Ge", "Ge", "Ge", "Pt", "Pt", "Pt", "Pt", "Pt", "Ge", "Ge", "Ge", "Ge", "Ge", "Ge", "Ge", "O", "O", "O", "O", "Ga", "Ga", "Ga", "Ga", "O", "O", "O", "O", "Ga", "Ga", "Ga", "Ga", "O", "O", "O", "O", "O", "O", "O", "O", "Ga", "Ga", "Ga", "Ga", "O", "O", "O", "O", "Ga", "Ga", "Ga", "Ga", "O", "O", "O", "O", "O", "O", "O", "O", "Ga", "Ga", "Ga", "Ga", "O", "O", "O", "O", "Ga", "Ga", "Ga", "Ga", "O", "O", "O", "O", "O", "O", "O", "O", "Ga", "Ga", "Ga", "Ga", "O", "O", "O", "O", "Ga", "Ga", "Ga", "Ga", "O", "O", "O", "O", "O", "O", "O", "O", "Ga", "Ga", "Ga", "Ga", "O", "O", "O", "O", "Ga", "Ga", "Ga", "Ga", "O", "O", "O", "O", "O", "O", "O", "O", "Ga", "Ga", "Ga", "Ga", "O", "O", "O", "O", "Ga", "Ga", "Ga", "Ga", "O", "O", "O", "O", "O", "O", "O", "O", "Ga", "Ga", "Ga", "Ga", "O", "O", "O", "O", "Ga", "Ga", "Ga", "Ga", "O", "O", "O", "O", "O", "O", "O", "O", "Ga", "Ga", "Ga", "Ga", "O", "O", "O", "O", "Ga", "Ga", "Ga", "Ga", "O", "O", "O", "O", "Pt", "Ge", "Ge", "Ge", "Ge", "Ge", "Pt", "Ge", "Ge", "Pt", "Pt", "Pt", "Pt", "Ge", "Ge", "Ge", "Ge", "Ge", "Ge", "Ge", "Ge", "Pt", "Pt", "Pt", "Pt", "Ge", "Ge", "Ge", "Ge", "Ge", "Ge", "Ge", "Ge", "Pt", "Pt", "Pt", "Pt", "Ge", "Ge", "Ge", "Ge", "Ge", "Ge", "Ge", "Ge", "Pt", "Pt", "Pt", "Pt", "Ge", "Ge", "Ge", "Ge"], "cartesian_positions_angstrom": [[-5.355, 2.464, -15.318], [-11.036, 0.935, -15.207], [-11.72, 3.953, -15.092], [-6.67, 5.36, -15.169], [-8.938, 4.734, -14.15], [-4.533, 5.912, -13.908], [-3.369, 2.812, -13.99], [-9.149, 1.557, -13.815], [-11.197, 3.841, -12.739], [-1.367, 3.073, -12.546], [-7.576, 3.349, -12.618], [-7.228, 0.523, -12.511], [-1.117, 0.522, -12.454], [-5.1, 3.928, -12.513], [-12.18, 6.082, -12.438], [-4.659, 0.877, -12.438], [-7.541, 0.176, -10.742], [-4.525, 0.246, -10.719], [-1.464, 0.127, -10.685], [-10.629, 0.172, -10.643], [-10.701, 3.382, -10.324], [-1.543, 3.349, -10.126], [-4.603, 3.405, -10.146], [-7.667, 3.341, -10.16], [-9.192, 2.361, -9.83], [-3.095, 2.381, -9.807], [-12.166, 2.368, -9.718], [-6.11, 2.368, -9.813], [-9.103, 0.474, -9.486], [-3.018, 0.491, -9.479], [-6.069, 0.481, -9.462], [-12.14, 0.488, -9.426], [-10.616, 4.704, -8.897], [-7.591, 4.71, -8.873], [-1.538, 4.706, -8.827], [-4.569, 4.74, -8.835], [-7.597, 0.625, -8.123], [-1.532, 0.629, -8.095], [-4.565, 0.623, -8.107], [-10.625, 0.607, -8.079], [-9.129, 4.834, -7.443], [-12.145, 4.842, -7.424], [-3.039, 4.858, -7.396], [-6.083, 4.855, -7.408], [-9.108, 2.937, -7.109], [-3.042, 2.952, -7.096], [-6.076, 2.947, -7.103], [-12.152, 2.953, -7.055], [-10.631, 1.959, -6.792], [-7.593, 1.952, -6.792], [-4.558, 1.958, -6.79], [-1.52, 1.968, -6.779], [-1.519, 5.217, -6.263], [-10.628, 5.206, -6.275], [-7.608, 5.207, -6.278], [-4.564, 5.216, -6.263], [-10.631, 1.477, -5.028], [-7.594, 1.477, -5.032], [-4.559, 1.476, -5.031], [-1.522, 1.471, -5.026], [-1.519, 4.751, -4.484], [-10.634, 4.751, -4.484], [-7.596, 4.751, -4.484], [-4.557, 4.751, -4.484], [-12.153, 3.757, -4.196], [-9.115, 3.757, -4.196], [-6.076, 3.757, -4.196], [-3.038, 3.757, -4.196], [-12.153, 1.848, -3.866], [-9.115, 1.848, -3.866], [-6.076, 1.848, -3.866], [-3.038, 1.848, -3.866], [-1.519, 6.085, -3.178], [-10.634, 6.085, -3.178], [-7.596, 6.085, -3.178], [-4.557, 6.085, -3.178], [-10.634, 2.013, -2.462], [-7.596, 2.013, -2.462], [-4.557, 2.013, -2.462], [-1.519, 2.013, -2.462], [-10.634, 0.123, -1.775], [-7.596, 0.123, -1.775], [-4.557, 0.123, -1.775], [-1.519, 0.123, -1.775], [-12.153, 4.341, -1.445], [-9.115, 4.341, -1.445], [-6.076, 4.341, -1.445], [-3.038, 4.341, -1.445], [-10.634, 3.348, -1.156], [-7.596, 3.348, -1.156], [-4.557, 3.348, -1.156], [-1.519, 3.348, -1.156], [-12.153, 0.476, -0.616], [-9.115, 0.476, -0.616], [-6.076, 0.476, -0.616], [-3.038, 0.476, -0.616], [-10.634, 2.88, 0.616], [-7.596, 2.88, 0.616], [-4.557, 2.88, 0.616], [-1.519, 2.88, 0.616], [-12.153, 0.008, 1.156], [-9.115, 0.008, 1.156], [-6.076, 0.008, 1.156], [-3.038, 0.008, 1.156], [-12.153, 5.143, 1.445], [-9.115, 5.143, 1.445], [-6.076, 5.143, 1.445], [-3.038, 5.143, 1.445], [-12.153, 3.233, 1.775], [-9.115, 3.233, 1.775], [-6.076, 3.233, 1.775], [-3.038, 3.233, 1.775], [-12.153, 1.343, 2.462], [-9.115, 1.343, 2.462], [-6.076, 1.343, 2.462], [-3.038, 1.343, 2.462], [-10.634, 3.399, 3.178], [-7.596, 3.399, 3.178], [-4.557, 3.399, 3.178], [-1.519, 3.399, 3.178], [-10.634, 1.509, 3.866], [-7.596, 1.509, 3.866], [-4.557, 1.509, 3.866], [-1.519, 1.509, 3.866], [-12.153, 5.727, 4.196], [-9.115, 5.727, 4.196], [-6.076, 5.727, 4.196], [-3.038, 5.727, 4.196], [-10.634, 4.734, 4.484], [-7.596, 4.734, 4.484], [-4.557, 4.734, 4.484], [-1.519, 4.734, 4.484], [-12.151, 1.887, 5.025], [-9.113, 1.876, 5.041], [-6.079, 1.883, 5.032], [-3.038, 1.894, 5.02], [-10.619, 4.295, 6.279], [-7.605, 4.279, 6.274], [-4.572, 4.261, 6.266], [-1.511, 4.27, 6.266], [-6.072, 1.39, 6.788], [-12.155, 1.405, 6.782], [-3.037, 1.396, 6.775], [-9.113, 1.399, 6.806], [-4.55, 0.4, 7.063], [-10.638, 0.418, 7.104], [-7.592, 0.423, 7.144], [-1.52, 0.4, 7.057], [-6.093, 4.632, 7.422], [-3.04, 4.63, 7.385], [-9.109, 4.651, 7.451], [-12.142, 4.644, 7.422], [-6.096, 2.722, 8.108], [-3.044, 2.744, 8.082], [-9.102, 2.738, 8.125], [-12.152, 2.745, 8.083], [-7.567, 4.765, 8.876], [-1.529, 4.782, 8.846], [-10.649, 4.79, 8.877], [-4.563, 4.753, 8.844], [-4.561, 2.863, 9.446], [-10.621, 2.892, 9.453], [-7.591, 2.828, 9.498], [-1.536, 2.892, 9.45], [-4.556, 0.978, 9.72], [-10.618, 1.012, 9.812], [-1.536, 0.999, 9.684], [-7.636, 0.94, 9.947], [-6.052, -0.028, 10.222], [-0.02, 0.041, 10.117], [-4.547, 6.135, 10.098], [-10.696, 6.073, 10.316], [-12.171, 3.081, 10.647], [-9.082, 3.315, 10.672], [-3.047, 3.171, 10.705], [-6.056, 3.045, 10.727], [-7.144, 5.902, 12.696], [-8.993, 4.307, 12.212], [-5.864, 2.275, 12.386], [-11.935, 3.038, 12.438], [-13.689, 5.77, 12.548], [-3.302, 2.748, 12.473], [-11.199, 5.418, 12.73], [-9.735, 1.777, 13.267], [-4.667, 6.061, 12.536], [-1.351, 1.562, 13.791], [-7.63, 3.07, 13.968], [-3.229, 4.68, 14.016], [-9.157, 6.165, 14.541], [-11.512, 5.356, 15.189], [-5.276, 0.448, 15.142], [-11.434, 1.961, 15.156], [-5.458, 3.816, 15.105], [-8.912, 4.202, 15.975], [-8.234, 1.652, 16.188], [-3.38, 6.252, 15.949], [-2.498, 2.924, 15.721], [-5.529, 5.494, 17.008], [-4.636, 2.187, 16.859], [-10.419, 0.806, 17.118], [-11.166, 3.675, 16.958], [-7.645, 4.78, 18.041], [-6.736, 1.757, 18.128], [-1.963, 6.33, 18.039], [-1.238, 3.227, 17.941], [-10.143, 2.477, 18.93], [-10.873, 5.447, 18.811], [-4.343, 4.004, 18.623], [-3.635, 0.998, 18.849], [-7.934, 3.085, 19.862], [-8.718, 6.126, 19.856], [-2.222, 4.576, 19.823], [-1.476, 1.567, 19.876], [-5.699, 3.691, 20.689], [-5.021, 0.619, 20.866], [-12.229, 5.181, 20.932], [-11.487, 2.096, 21.005], [-9.016, 4.424, 21.678], [-8.253, 1.369, 21.681], [-3.169, 5.967, 21.731], [-2.489, 2.91, 21.727], [-5.409, 5.328, 22.573], [-4.744, 2.411, 22.605], [-10.364, 0.733, 22.84], [-11.157, 3.866, 22.783], [-7.544, 4.655, 23.682], [-6.91, 1.907, 23.741], [-1.904, 6.306, 23.97], [-1.124, 3.092, 23.839]]}, "structure_relaxed_in_r2scan": {"lattice_angstrom": [[-1.519, 6.128, 0.0], [-12.153, 0.0, 0.0], [1.014, 1.625, 39.698]], "species": ["Ge", "Ge", "Ge", "Ge", "Pt", "Pt", "Pt", "Pt", "Pt", "Ge", "Ge", "Ge", "Ge", "Ge", "Ge", "Ge", "O", "O", "O", "O", "Ga", "Ga", "Ga", "Ga", "O", "O", "O", "O", "Ga", "Ga", "Ga", "Ga", "O", "O", "O", "O", "O", "O", "O", "O", "Ga", "Ga", "Ga", "Ga", "O", "O", "O", "O", "Ga", "Ga", "Ga", "Ga", "O", "O", "O", "O", "O", "O", "O", "O", "Ga", "Ga", "Ga", "Ga", "O", "O", "O", "O", "Ga", "Ga", "Ga", "Ga", "O", "O", "O", "O", "O", "O", "O", "O", "Ga", "Ga", "Ga", "Ga", "O", "O", "O", "O", "Ga", "Ga", "Ga", "Ga", "O", "O", "O", "O", "O", "O", "O", "O", "Ga", "Ga", "Ga", "Ga", "O", "O", "O", "O", "Ga", "Ga", "Ga", "Ga", "O", "O", "O", "O", "O", "O", "O", "O", "Ga", "Ga", "Ga", "Ga", "O", "O", "O", "O", "Ga", "Ga", "Ga", "Ga", "O", "O", "O", "O", "O", "O", "O", "O", "Ga", "Ga", "Ga", "Ga", "O", "O", "O", "O", "Ga", "Ga", "Ga", "Ga", "O", "O", "O", "O", "O", "O", "O", "O", "Ga", "Ga", "Ga", "Ga", "O", "O", "O", "O", "Ga", "Ga", "Ga", "Ga", "O", "O", "O", "O", "Pt", "Ge", "Ge", "Ge", "Ge", "Ge", "Pt", "Ge", "Ge", "Pt", "Pt", "Pt", "Pt", "Ge", "Ge", "Ge", "Ge", "Ge", "Ge", "Ge", "Ge", "Pt", "Pt", "Pt", "Pt", "Ge", "Ge", "Ge", "Ge", "Ge", "Ge", "Ge", "Ge", "Pt", "Pt", "Pt", "Pt", "Ge", "Ge", "Ge", "Ge", "Ge", "Ge", "Ge", "Ge", "Pt", "Pt", "Pt", "Pt", "Ge", "Ge", "Ge", "Ge"], "cartesian_positions_angstrom": [[-5.232, 2.45, -15.458], [-10.973, 0.93, -15.266], [-11.547, 3.964, -15.123], [-6.574, 5.321, -15.178], [-8.912, 4.702, -14.234], [-4.462, 5.862, -13.89], [-3.322, 2.9, -14.065], [-9.133, 1.537, -13.769], [-11.119, 3.834, -12.73], [-1.295, 3.084, -12.566], [-7.643, 3.349, -12.606], [-7.234, 0.429, -12.528], [-1.085, 0.502, -12.425], [-5.092, 3.852, -12.531], [-12.192, 6.038, -12.413], [-4.641, 0.85, -12.45], [-7.545, 0.173, -10.737], [-4.539, 0.262, -10.705], [-1.477, 0.139, -10.656], [-10.642, 0.188, -10.624], [-10.711, 3.371, -10.302], [-1.562, 3.374, -10.145], [-4.628, 3.418, -10.155], [-7.684, 3.354, -10.159], [-9.197, 2.363, -9.792], [-3.109, 2.394, -9.81], [-12.191, 2.381, -9.701], [-6.132, 2.383, -9.77], [-9.106, 0.475, -9.494], [-3.03, 0.502, -9.48], [-6.074, 0.496, -9.464], [-12.155, 0.503, -9.413], [-10.629, 4.709, -8.869], [-7.6, 4.719, -8.854], [-1.538, 4.71, -8.809], [-4.58, 4.741, -8.818], [-7.605, 0.629, -8.115], [-1.546, 0.641, -8.078], [-4.574, 0.634, -8.094], [-10.64, 0.614, -8.071], [-9.131, 4.847, -7.446], [-12.148, 4.853, -7.429], [-3.045, 4.869, -7.405], [-6.087, 4.867, -7.414], [-9.112, 2.952, -7.078], [-3.047, 2.963, -7.077], [-6.083, 2.961, -7.071], [-12.153, 2.965, -7.037], [-10.634, 1.968, -6.793], [-7.597, 1.96, -6.796], [-4.564, 1.971, -6.791], [-1.524, 1.984, -6.78], [-1.523, 5.216, -6.255], [-10.63, 5.208, -6.264], [-7.61, 5.212, -6.266], [-4.567, 5.22, -6.253], [-10.632, 1.493, -5.019], [-7.595, 1.49, -5.024], [-4.558, 1.493, -5.022], [-1.523, 1.491, -5.017], [-1.519, 4.751, -4.484], [-10.634, 4.751, -4.484], [-7.596, 4.751, -4.484], [-4.557, 4.751, -4.484], [-12.153, 3.757, -4.196], [-9.115, 3.757, -4.196], [-6.076, 3.757, -4.196], [-3.038, 3.757, -4.196], [-12.153, 1.848, -3.866], [-9.115, 1.848, -3.866], [-6.076, 1.848, -3.866], [-3.038, 1.848, -3.866], [-1.519, 6.085, -3.178], [-10.634, 6.085, -3.178], [-7.596, 6.085, -3.178], [-4.557, 6.085, -3.178], [-10.634, 2.013, -2.462], [-7.596, 2.013, -2.462], [-4.557, 2.013, -2.462], [-1.519, 2.013, -2.462], [-10.634, 0.123, -1.775], [-7.596, 0.123, -1.775], [-4.557, 0.123, -1.775], [-1.519, 0.123, -1.775], [-12.153, 4.341, -1.445], [-9.115, 4.341, -1.445], [-6.076, 4.341, -1.445], [-3.038, 4.341, -1.445], [-10.634, 3.348, -1.156], [-7.596, 3.348, -1.156], [-4.557, 3.348, -1.156], [-1.519, 3.348, -1.156], [-12.153, 0.476, -0.616], [-9.115, 0.476, -0.616], [-6.076, 0.476, -0.616], [-3.038, 0.476, -0.616], [-10.634, 2.88, 0.616], [-7.596, 2.88, 0.616], [-4.557, 2.88, 0.616], [-1.519, 2.88, 0.616], [-12.153, 0.008, 1.156], [-9.115, 0.008, 1.156], [-6.076, 0.008, 1.156], [-3.038, 0.008, 1.156], [-12.153, 5.143, 1.445], [-9.115, 5.143, 1.445], [-6.076, 5.143, 1.445], [-3.038, 5.143, 1.445], [-12.153, 3.233, 1.775], [-9.115, 3.233, 1.775], [-6.076, 3.233, 1.775], [-3.038, 3.233, 1.775], [-12.153, 1.343, 2.462], [-9.115, 1.343, 2.462], [-6.076, 1.343, 2.462], [-3.038, 1.343, 2.462], [-10.634, 3.399, 3.178], [-7.596, 3.399, 3.178], [-4.557, 3.399, 3.178], [-1.519, 3.399, 3.178], [-10.634, 1.509, 3.866], [-7.596, 1.509, 3.866], [-4.557, 1.509, 3.866], [-1.519, 1.509, 3.866], [-12.153, 5.727, 4.196], [-9.115, 5.727, 4.196], [-6.076, 5.727, 4.196], [-3.038, 5.727, 4.196], [-10.634, 4.734, 4.484], [-7.596, 4.734, 4.484], [-4.557, 4.734, 4.484], [-1.519, 4.734, 4.484], [-12.152, 1.873, 5.012], [-9.113, 1.86, 5.028], [-6.078, 1.866, 5.02], [-3.037, 1.875, 5.012], [-10.618, 4.29, 6.268], [-7.604, 4.281, 6.266], [-4.565, 4.265, 6.258], [-1.509, 4.276, 6.256], [-6.071, 1.389, 6.79], [-12.153, 1.4, 6.781], [-3.034, 1.389, 6.778], [-9.112, 1.396, 6.806], [-4.551, 0.397, 7.038], [-10.636, 0.413, 7.072], [-7.59, 0.417, 7.113], [-1.516, 0.395, 7.035], [-6.087, 4.63, 7.427], [-3.034, 4.628, 7.398], [-9.109, 4.646, 7.456], [-12.139, 4.643, 7.425], [-6.087, 2.721, 8.098], [-3.033, 2.739, 8.067], [-9.1, 2.733, 8.116], [-12.144, 2.745, 8.066], [-7.56, 4.777, 8.85], [-1.52, 4.782, 8.827], [-10.645, 4.797, 8.852], [-4.555, 4.753, 8.828], [-4.545, 2.854, 9.433], [-10.616, 2.894, 9.45], [-7.581, 2.847, 9.504], [-1.521, 2.884, 9.446], [-4.536, 0.964, 9.697], [-10.618, 1.008, 9.795], [-1.524, 0.997, 9.679], [-7.63, 0.954, 9.918], [-6.045, -0.017, 10.222], [-0.016, 0.029, 10.133], [-4.531, 6.119, 10.128], [-10.685, 6.085, 10.314], [-12.159, 3.107, 10.622], [-9.078, 3.335, 10.661], [-3.032, 3.163, 10.671], [-6.031, 3.049, 10.71], [-7.102, 5.929, 12.673], [-8.971, 4.348, 12.205], [-5.797, 2.296, 12.379], [-11.884, 3.013, 12.42], [-13.681, 5.803, 12.562], [-3.254, 2.782, 12.454], [-11.199, 5.41, 12.724], [-9.737, 1.755, 13.17], [-4.614, 6.052, 12.578], [-1.366, 1.581, 13.772], [-7.616, 3.022, 13.928], [-3.168, 4.65, 14.041], [-9.15, 6.124, 14.531], [-11.524, 5.328, 15.21], [-5.273, 0.45, 15.123], [-11.41, 1.962, 15.1], [-5.481, 3.802, 15.109], [-8.927, 4.19, 15.979], [-8.267, 1.63, 16.138], [-3.361, 6.232, 15.929], [-2.515, 2.892, 15.728], [-5.516, 5.499, 17.013], [-4.657, 2.19, 16.917], [-10.459, 0.808, 17.096], [-11.18, 3.626, 16.987], [-7.655, 4.764, 18.051], [-6.807, 1.738, 18.109], [-1.985, 6.322, 18.069], [-1.248, 3.192, 17.964], [-10.172, 2.44, 18.958], [-10.911, 5.433, 18.772], [-4.364, 4.012, 18.644], [-3.638, 0.973, 18.869], [-7.96, 3.07, 19.867], [-8.763, 6.103, 19.873], [-2.226, 4.55, 19.859], [-1.491, 1.561, 19.916], [-5.715, 3.667, 20.716], [-5.056, 0.6, 20.829], [-12.223, 5.176, 20.934], [-11.488, 2.094, 21.062], [-9.038, 4.392, 21.689], [-8.255, 1.376, 21.714], [-3.222, 5.946, 21.741], [-2.478, 2.87, 21.791], [-5.485, 5.348, 22.59], [-4.76, 2.328, 22.616], [-10.375, 0.688, 22.876], [-11.208, 3.904, 22.817], [-7.577, 4.581, 23.74], [-6.95, 1.955, 23.823], [-1.944, 6.346, 23.987], [-1.161, 3.087, 23.973]]}}], "notes_on_the_results": {"notes": ["the search could add or remove atoms at the chemical potentials given, as if from a reservoir, and the interface energy includes what that gained; had the two crystals been their only source, with pure elements left over, the same cells would give 1.23 J/m², or less if those elements reacted in turn", "the valence edge is the highest level on the k-mesh, without spin–orbit coupling, so the gap and the hole barrier may be a little over this method's converged values"]}, "run_times": ["structure search with the learned potential PET-MAD, 7 runs (214 to 229 atoms): 852 to 1,633 s each on 16 vCPUs (AMD EPYC).", "r²SCAN relaxation, 4 runs (220 to 229 atoms): 496 to 995 s each on 16 vCPUs (Intel Xeon).", "r²SCAN single point (220 atoms): 1,031 s on 16 vCPUs (Intel Xeon).", "r²SCAN single point, 3 runs (222 to 229 atoms): 225 to 251 s each on 16 vCPUs (Intel Xeon)."]}